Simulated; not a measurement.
{"formula": "VHO", "space_group": "F-43m", "property": "magnetic ordering temperature, exchange couplings and magnons", "method": {"name": "r²SCAN fit to collinear orders' energies, with a classical Monte Carlo", "program": "The DFT code and UppASD 6.0.2", "known_error": "On insulators in our tests, it came within a quarter of the measured ordering temperature for 8 of 17, and was mostly too high."}, "notes": ["The couplings are from the energies of collinear orders, with the relaxed crystal held. 16 runs were made, in cells of up to 12 atoms. The k-meshes have 96 to 245 points.", "The magnons are from linear spin-wave theory without anisotropy.", "The Curie–Weiss temperature is much rougher than an ordering temperature, and can have the wrong sign where couplings compete.", "A coupling's neighbours are the number of such pairs that an atom of its first site has, on average.", "With the same couplings, quantum spins S would have mean-field and Curie–Weiss temperatures (S + 1)/S times as large as these classical ones.", "The remaining notes are on the crystal's structure and ground state.", "r²SCAN can choose the wrong magnetic order, or give one to a crystal that really has none."], "caution": "The crystal's structure or ground state is in some doubt; see the notes after the results.", "values": {"curie_temperature_K": 286, "mean_field_temperature_K": 358, "curie_weiss_temperature_K": 358, "model_keeps_the_order": true, "magnon_bandwidth_meV": 129, "spin_wave_stiffness_meV_Å2": 165, "exchange_stiffness_pJ_per_m": 5.3, "mean_spins_with_what_they_induce_μB": {"V": 2.0}, "chief_couplings": [{"pair": "V–V", "distance_Å": 3.27, "neighbours": 12, "J_meV": 7.69}, {"pair": "V–V", "distance_Å": 4.62, "neighbours": 6, "J_meV": -0.32}, {"pair": "V–V", "distance_Å": 5.66, "neighbours": 24, "J_meV": 0.18}, {"pair": "V–V", "distance_Å": 6.54, "neighbours": 12, "J_meV": -0.19}]}, "structure": {"cell": {"a": 4.623}, "sites": [["V", "4a", 0, 0, 0], ["O", "4c", 0.25, 0.25, 0.25], ["H", "4d", 0.75, 0.75, 0.75]], "relaxed_in": "r²SCAN", "starting_structure": "a calculated one from the Alexandria database"}, "ground_state": {"method": "r²SCAN", "program": "dft", "energy_above_hull_meV_per_atom": 57, "magnetic_order": "ferromagnetic"}, "notes_on_the_results": {"notes": ["They are fitted to E = −Σ J e·e over pairs of unit vectors, so a positive J favours parallel spins. There are 5 couplings, out to 7.3 Å, which take in those of longer bonds. Of the couplings, 1 is too small to tell from none, and taken as none. The fit misses the energies by 0.22 meV per spin, where those energies span 65 meV per spin.", "All of one atom's couplings add up to: V +92.5 meV.", "In the model this order is stable against every small turn, so no spiral, canting or other order lies lower.", "The remaining notes are on the crystal's structure and ground state.", "Without a U, the gap in r²SCAN of a compound with moments on an open d shell can be several times too narrow."]}, "run_times": {"this_property": ["r²SCAN single point, 16 runs (spin-polarised): from 6 s (6 atoms, 196 k-points) to 15 s (12 atoms, 96 k-points) on 4 vCPUs (Intel Xeon), summing to 2.7 min.", "UppASD, classical Heisenberg Monte Carlo temperature scan with the model's ground state and spin waves (1 spin and 27 couplings per cell, supercells of some thousands of spins): 22 s on 16 vCPUs (AMD EPYC).", "Together these used 17 vCPU-minutes."]}}